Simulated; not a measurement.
{"formula": "MgTiAgAu", "space_group": "F-43m", "property": "relaxed structure and formation energy", "method": {"name": "r²SCAN", "program": "our DFT code", "known_error": "On alloys and other crystals with few anions or none in our tests, it missed measured formation enthalpies by 0.05 eV per atom and volumes by 1.5% on average. Its competing phases and elements may have used any of our builds. Put on one zero, their energies agreed within 0.13 meV per atom in nine of ten, but about one magnetic run in fifty ended in another state."}, "notes": ["A learned potential took the relaxation's first steps, and DFT finished it. No distortion of lower symmetry was looked for, except any that an order of spins or orbitals brings, so the crystal may be unstable against one.", "The values with spin–orbit coupling rest on a further run, with no atom moved and the spins started along c. All the others leave it out. In our tests on six compounds, our DFT code and VASP differed by 0.01 eV per atom on average in the coupling's effect on the formation energy.", "The hull is built from a list of measured and predicted phases of these elements, in the same method. Most of those were relaxed by a learned potential and then loosely by DFT, which in a few left the potential's cell as it was.", "In our tests the cohesive energies of 22 transition metals missed by 0.4 eV per atom on average, and a compound carries its elements' errors in proportion.", "The states at the Fermi level are averaged over about 0.1 eV.", "The formation energy is relative to hcp Mg, ω-Ti (lower in r²SCAN than its usual form), fcc Ag and fcc Au.", "Our list of phases has no other structure of this formula, so none was compared."], "caution": "Some of these results are doubtful; see the notes after them.", "values": {"formation_energy_eV_per_atom": -0.285, "energy_above_hull_meV_per_atom": 91, "cohesive_energy_eV_per_atom": 3.46, "band_gap_eV": 0.0, "states_at_fermi_level_per_eV_per_atom": 0.56, "unenhanced_sommerfeld_coefficient_mJ_per_K2_per_mol_of_atoms": 1.32, "density_g_per_cm3": 9.13, "volume_Å3_per_atom": 17.14, "magnetic_order": "antiferromagnetic", "kind_of_order_is_decided_in_this_method": false, "net_moment_μB_per_formula_unit": 0.0, "formation_energy_with_spin_orbit_eV_per_atom": -0.305, "band_gap_with_spin_orbit_eV": 0.0, "states_at_fermi_level_with_spin_orbit_per_eV_per_atom": 0.58, "dimensions_of_bonding": 3, "is_polar": false, "nearest_neighbours_Å": {"Mg–Ag": 2.81, "Mg–Au": 2.81, "Ti–Ag": 2.81}, "neighbours": {"Mg": "4 Ag at 2.81 Å, 4 Au at 2.81 Å and 6 Ti at 3.25 Å", "Ti": "4 Ag at 2.81 Å, 4 Au at 2.81 Å and 6 Mg at 3.25 Å", "Ag": "4 Mg at 2.81 Å, 4 Ti at 2.81 Å and 6 Au at 3.25 Å", "Au": "4 Mg at 2.81 Å, 4 Ti at 2.81 Å and 6 Ag at 3.25 Å"}, "lowest_mixture_of_other_formulas": [{"formula": "Ti3Au", "space_group": "Pm-3n", "share_of_atoms": 0.333, "formation_energy_eV_per_atom": -0.387, "structure_is_from": "the Materials Project"}, {"formula": "Mg3Ag13", "space_group": "P4mm", "share_of_atoms": 0.267, "formation_energy_eV_per_atom": -0.098, "structure_is_by_analogy": true}, {"formula": "MgAu", "space_group": "Pm-3m", "share_of_atoms": 0.2, "formation_energy_eV_per_atom": -0.61, "structure_is_from": "the Materials Project"}, {"formula": "Mg3AgAu2", "space_group": "P-3m1", "share_of_atoms": 0.2, "formation_energy_eV_per_atom": -0.493, "structure_is_from": "Alexandria"}], "energy_above_that_mixture_meV_per_atom": 91}, "structure": {"cell": {"a": 6.497}, "sites": [["Mg", "4a", 0, 0, 0], ["Ti", "4b", 0.5, 0.5, 0.5], ["Ag", "4c", 0.25, 0.25, 0.25], ["Au", "4d", 0.75, 0.75, 0.75]], "relaxed_in": "r²SCAN", "before_relaxation": {"source": "a calculated one from the Open Quantum Materials Database", "space_group": "F-43m", "cell": {"a": 6.533}, "sites": [["Mg", "4a", 0, 0, 0], ["Ti", "4b", 0.5, 0.5, 0.5], ["Ag", "4c", 0.25, 0.25, 0.25], ["Au", "4d", 0.75, 0.75, 0.75]]}}, "notes_on_the_results": {"notes": ["The magnetic order is undecided, since the lowest states are too close to rank with confidence. Only some starts reach its moments, and DFT often gives such a metal moments that the real one lacks, so this one's may not be real."]}, "run_times": {"relaxation_and_ground_state": ["The learned potential PET-MAD, first guess at the structure, which DFT may not use (4 atoms): 12 s on 4 vCPUs (AMD EPYC).", "Our DFT code, r²SCAN single point, 8 runs: from 5 s (4 atoms, 8×8×8 k-mesh, light settings) to 39 s (8 atoms, 256 k-points, spin-polarised, light settings) on 4 vCPUs (Intel Xeon), summing to 2.1 min.", "Our DFT code, r²SCAN single point (8 atoms, 1,728 k-points, spin-polarised): 32 s on 16 vCPUs (Intel Xeon).", "Our DFT code, r²SCAN relaxation, 4 runs (4 atoms): from 8 s (8×8×8 k-mesh, 2 steps) to 24 s (15×15×15 k-mesh, 4 steps) on 4 vCPUs (Intel Xeon), summing to 60 s.", "Our DFT code, r²SCAN single point with band energies (8 atoms, 1,728 k-points, bands at 157 k-points, spin-polarised): 44 s on 16 vCPUs (Intel Xeon).", "Our DFT code, r²SCAN single point with density of states (8 atoms, 245 k-points, 1,960-point k-mesh for the density of states, spin-polarised): 26 s on 16 vCPUs (Intel Xeon).", "Our DFT code, r²SCAN+SOC single point with density of states (8 atoms, 245 k-points, 1,960-point k-mesh for the density of states): 37 s on 16 vCPUs (Intel Xeon).", "Together these used 50 vCPU-minutes."]}}